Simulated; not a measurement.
{"formula": "Ca2CuAl3", "space_group": "P6_3/mmc", "property": "optical response and colour of a metal", "method": {"name": "r²SCAN", "program": "dft", "known_error": "In our tests on 21 metals, its reflectance near 633 nm missed the measured one by 4 percentage points in the median, but by 19 to 28 in copper, TiN and AuAl₂, and in an earlier test by 38 in VN."}, "notes": ["The spectrum is that of independent particles, without local fields or spin–orbit coupling. The free electrons' damping isn't calculated, but taken as 0.1 eV. The transitions between bands are smeared by 0.1 eV, and their lifetimes, which would smooth peaks and dips, are left out.", "A reflectance is a flat surface's at normal incidence, and the colour is that of its mirror reflection in daylight. They and ε are means over polarisations. The film is free-standing and has that mean ε, and the sunlight is AM1.5G. The sphere is far smaller than the wavelength, and a value for a range is a mean over photon energy. The dip is the lowest clear local minimum from 390 to 750 nm, and its place is only rough.", "The lowest plasmon is taken as the first energy at which ε₁ rises through zero with an ε₂ under 2, or under 5 if that zero is sharp. The strongest peak of energy loss can lie far higher. Over 8 eV ε₁ often grazes zero, so the plasmon can be many eV wide, and another zero could have counted. Its energy hasn't been tested against measurement."], "structure": {"cell": {"a": 5.619, "c": 8.747}, "sites": [["Ca", "4f", "1/3", "2/3", 0.0616], ["Cu", "2a", 0, 0, 0], ["Al", "6h", 0.8359, 0.6718, 0.25]], "relaxed_in": "r²SCAN", "starting_structure": "a calculated one from the Alexandria database"}, "values": {"unscreened_plasma_energy_of_free_electrons_eV": 3.64, "least_unscreened_plasma_energy_over_polarisations_eV": 3.07, "polarisation_of_plasmon_and_onset": "across c", "lowest_plasmon_eV": 13.17, "interband_onset_eV": null, "reflectance_percent": {"450 nm": 61, "550 nm": 58, "633 nm": 54, "650 nm": 54}, "permittivity_at_633_nm": {"ε1": 0.99, "ε2": 16}, "dip_in_reflectance": {"wavelength_nm": 650, "reflectance_percent": 54}, "interband_ε2": {"0.5 eV": 84, "0.75 eV": 64, "1 eV": 47, "1.25 eV": 34, "1.5 eV": 23, "2 eV": 18, "3 eV": 11, "5 eV": 6.1}, "colour_CIELAB": {"L*": 81, "a*": -1, "b*": -3, "C*": 3}, "sunlight_absorbed_by_an_opaque_piece_percent": 36, "daylight_through_a_10_nm_film_percent": 22, "width_of_hyperbolic_range_eV": 0.0, "absorption_of_a_small_sphere_in_water_um2_per_um3": {"400 to 700 nm": 16, "700 to 1350 nm": 5.2}, "mean_interband_ε2_from_800_to_2500_nm": 49}, "ground_state": {"method": "r²SCAN", "program": "dft", "energy_above_hull_meV_per_atom": 9, "magnetic_order": "none"}, "notes_on_the_results": {"notes": ["The free electrons' plasma energy is 3.64 eV (3.9 across c and 3.1 along c). The plasmon is given for light polarised across c, where the crystal conducts best. With the transitions between bands, the lowest plasmon lies at 13.17 eV, where that polarisation's ε₁ rises through zero and ε₂, with the free electrons' part, is 0.26.", "Up to 8 eV, the mean ε₂ of the transitions between bands has local peaks of 85 at 0.6 eV and 21 at 2.2 eV. For light polarised across c, the ε₂ of the transitions between bands is already over 1 at 0.3 eV, the lowest energy that is looked at, so no onset is given. A clear window, in which it stays under 1 just above the plasmon, is looked for only where the plasmon lies under 5 eV.", "At 633 nm, by axis, ε is −5.7 + 16i across c and 14 + 18i along c. Depending on the polarisation, it reflects 58% across c and 47% along c, a contrast of 11 points.", "The absorption of a small sphere of it in water has no strong, clear peak between 0.5 and 5 eV, but rises to 88 μm² per μm³ by 5 eV. The sphere's plasmon needs ε₁ near −3.5 and a small ε₂.", "From 1.68 eV to 2.21 eV, ε₁ is negative for one polarisation and positive for another, and that is the widest of several such stretches. But to count as hyperbolic it has to be larger in size than ε₂ in both, and no such range is 0.05 eV wide. Within that stretch it comes nearest at 1.83 eV, where ε is −9.0 + 16i across c and 6.9 + 12i along c."]}, "run_times": {"this_property": ["r²SCAN single point with independent-particle optics (12 atoms, 320 k-points, 89 empty bands, k·p interpolation between the k-points): 17 min on 4 vCPUs (AMD EPYC)."]}}